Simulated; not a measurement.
{"formula": "Ca2MgRhO6", "space_group": "P2_1/c", "property": "orbital make-up of the electronic states", "method": {"name": "r²SCAN, with Löwdin's projections of the states", "program": "our DFT code", "known_error": "In our tests on 61 crystals, our DFT code and VASP agreed within 0.05 eV on a centre and 1 point on a share nine times in ten, but another choice of orbitals often changes a share by 10 to 60% of itself, and typically moves a centre by 0.1 eV, or by 0.3 for an early metal's d and 0.7 for a metal's p."}, "notes": ["Our DFT code projects the states on free atoms' orbitals, made orthogonal by Löwdin's method, and our own script averages over energy, so counts and shares are approximate.", "A shell's centre is the mean energy of the middle 80% of its filled states, over all its element's atoms, and its marks are the means around their 10% and 90% points. Its count includes its share of the bonds, so a formally empty shell has one too.", "What a shell has below the lowest energy that is counted, as in the 2s bands of N, O and F, is left out, so its count can be short.", "Energies are from the valence-band top, and states are counted down to −12 eV. A shell may have gaps between its marks, so its centre is a mean and needn't be a level. Weight in a distant band can pull a mark far out, and the centre too.", "The shares of the highest filled and the lowest empty state are means over any states that are degenerate with them. Those within 0.3 eV can differ, since a flatter band nearby can outweigh that state.", "The rest of the states lies in shells that aren't named, such as most elements' outer s, or in no orbital, as between the atoms. Most metals' empty p shells aren't projected on, so their neighbours' counts and shares take in part of that weight.", "The empty d shell of Ca is projected on for the shares, and not for the counts.", "The d shell of Ca is wide enough to take in part of the neighbours' states, so its weight in the filled states can be too high.", "The remaining notes are on the crystal's structure and ground state.", "r²SCAN can choose the wrong magnetic order, or give one to a crystal that really has none."], "caution": "The crystal's structure or ground state is in some doubt; see the notes after the results.", "values": {"filled_shells": {"Rh 4d": {"electrons_per_atom": 6.4, "centre_eV": -4.85, "lower_mark_eV": -6.0, "upper_mark_eV": -0.8}, "O 2p": {"electrons_per_atom": 5.1, "centre_eV": -2.15, "lower_mark_eV": -5.1, "upper_mark_eV": -0.5}}, "shares_within_0.3_eV_of_the_valence_band_top_percent": {"O 2p": 78, "Rh 4d": 18, "Ca 3d": 2, "the rest": 2}, "shares_within_0.3_eV_of_the_conduction_band_bottom_percent": {"O 2p": 47, "Rh 4d": 46, "Ca 3d": 3, "the rest": 4}, "shares_of_the_highest_filled_state_percent": {"O 2p": 71, "Rh 4d": 25, "Ca 3d": 2, "the rest": 2}, "shares_of_the_lowest_empty_state_percent": {"Rh 4d": 51, "O 2p": 41, "Ca 3d": 3, "the rest": 5}}, "structure": {"cell": {"a": 5.367, "b": 5.535, "c": 9.337, "beta": 124.97}, "sites": [["Ca", "4e", 0.2618, 0.0562, 0.7487], ["Mg", "2a", 0, 0, 0], ["Rh", "2d", 0.5, 0, 0.5], ["O", "4e", 0.1692, 0.0252, 0.258], ["O", "4e", 0.2551, 0.6958, 0.0445], ["O", "4e", 0.3562, 0.2135, 0.0484]], "relaxed_in": "r²SCAN", "starting_structure": "a calculated one from the Alexandria database"}, "ground_state": {"method": "r²SCAN", "program": "our DFT code", "energy_above_hull_meV_per_atom": 23, "magnetic_order": "antiferromagnetic"}, "notes_on_the_results": {"notes": ["The remaining notes are on the crystal's structure and ground state.", "Without a U, the gap in r²SCAN of a compound with moments on an open d shell can be several times too narrow.", "The ground state leaves out spin–orbit coupling, which is strong on Rh, and can change or remove the moments, and with them the order and any gap."]}, "run_times": {"this_property": ["Our DFT code, r²SCAN single point with density of states, 2 runs (40 atoms, 4×4×4 k-mesh, 8×8×8 k-mesh for the density of states, spin-polarised): 6.6 to 6.7 min each on 16 vCPUs (AMD EPYC).", "Of these, the runs added for the analysis of the shells (methods run: r²SCAN) used 1.8 vCPU-hours.", "Of these, the runs added for the analysis of the band edges (methods run: r²SCAN) used 1.8 vCPU-hours.", "A calculation may also rest on runs that weren't added for it."]}}